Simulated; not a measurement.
{"formula": "Rb3HoSc2Te6", "space_group": "C2/m", "property": "relaxed structure and formation energy", "method": {"name": "r²SCAN+rVV10", "program": "our DFT code"}, "notes": ["A learned potential took the relaxation's first steps, and DFT finished it. No distortion of lower symmetry was looked for, except any that an order of spins or orbitals brings, so the crystal may be unstable against one.", "The hull is built from a list of measured and predicted phases of these elements, in the same method. Most of those were relaxed by a learned potential and then loosely by DFT, which in a few left the potential's cell as it was.", "A label such as Rb1 counts that element's sites, in the structure's order.", "The formation energy is relative to bcc Rb, hcp Ho (taken without spin, though weak 5d moments would lower that metal by about 20 meV per atom in r²SCAN with 4f frozen), hcp Sc (ferromagnetic in r²SCAN+rVV10, unlike the real metal; the moments lower that metal by about 40 meV per Sc atom) and trigonal Te.", "Our list of phases has no other structure of this formula, so none was compared.", "Ho is calculated as trivalent, with its 4f electrons held in the core, so their moment and levels are left out. Its PAW file is pslibrary's, regenerated with an added f projector that was set by agreement with VASP.", "Holding 4f in the core leaves false steps in formation energy from one lanthanide to the next. The energy above the hull mostly cancels these steps. A frozen 4f shell overstates the lanthanides' contraction. In our r²SCAN tests against measured cells, insulators' volumes were typically 2% too large with Pr or Nd and 1 to 2% too small with Dy to Tm, against 0.5% too large with Y, La or Lu.", "The gap in r²SCAN+rVV10 is typically 20 to 30% too narrow, by our tests."], "structure": {"cell": {"a": 7.545, "b": 13.066, "c": 8.773, "beta": 106.67}, "sites": [["Rb", "2a", 0, 0, 0], ["Rb", "4g", 0, 0.3368, 0], ["Ho", "2d", 0, 0.5, 0.5], ["Sc", "4h", 0, 0.1671, 0.5], ["Te", "4i", 0.2213, 0, 0.6935], ["Te", "8j", 0.2366, 0.3284, 0.695]], "relaxed_in": "r²SCAN+rVV10", "before_relaxation": {"source": "a calculated one from the Alexandria database", "space_group": "C2/m", "cell": {"a": 7.62, "b": 13.199, "c": 8.878, "beta": 106.64}, "sites": [["Rb", "2a", 0, 0, 0], ["Rb", "4g", 0, 0.3363, 0], ["Ho", "2d", 0, 0.5, 0.5], ["Sc", "4h", 0, 0.167, 0.5], ["Te", "4i", 0.2202, 0, 0.6916], ["Te", "8j", 0.2361, 0.3282, 0.6927]]}}, "values": {"formation_energy_eV_per_atom": -1.526, "energy_above_hull_meV_per_atom": 4, "band_gap_eV": 1.25, "gap_is_direct": false, "least_direct_gap_eV": 1.82, "density_g_per_cm3": 5.12, "volume_Å3_per_atom": 34.52, "magnetic_order_without_4f_moments": "none", "dimensions_of_bonding": 3, "is_polar": false, "nearest_neighbours_Å": {"Sc–Te": 2.97, "Ho–Te": 3.06, "Rb–Te": 3.55}, "neighbours": {"Rb1": "6 Te (2 at 3.55 and 4 at 3.62 Å)", "Rb2": "6 Te (2 at 3.57, 2 at 3.60 and 2 at 3.62 Å)", "Ho": "6 Te at 3.06 Å [HoTe₆ octahedron, angles 86 to 94°]", "Sc": "6 Te at 2.97 Å [ScTe₆ octahedron, angles 85 to 93°]", "Te1": "2 Sc at 2.97 Å, 1 Ho at 3.06 Å and 3 Rb (1 at 3.55 and 2 at 3.60 Å)", "Te2": "2 Sc at 2.97 Å, 1 Ho at 3.06 Å and 3 Rb (1 at 3.57 and 2 at 3.62 Å)"}, "lowest_mixture_of_other_formulas": [{"formula": "RbScTe2", "space_group": "R-3m", "share_of_atoms": 0.667, "formation_energy_eV_per_atom": -1.474, "structure_is_by_analogy": true}, {"formula": "RbHoTe2", "space_group": "R-3m", "share_of_atoms": 0.333, "formation_energy_eV_per_atom": -1.641, "structure_is_by_analogy": true}], "energy_above_that_mixture_meV_per_atom": 4}, "notes_on_the_results": {"notes": ["Through its 6 Te, Ho shares edges with 6 Sc. Through its 6 Te, Sc shares edges with 3 Ho and 3 Sc. That count leaves out Rb.", "No moments survive from a start with parallel spins.", "The band gap is indirect, from Γ to the zone-boundary point k = (0, 1, 0). The least direct gap lies at Γ. The calculation leaves out spin–orbit coupling, which may narrow its gap. In our tests on 257 tellurides, it took 0.2 eV off the gap in the median, and up to 0.6. Here k is in the reciprocal axes of the conventional cell.", "A further run with spin–orbit coupling gave no result, since in it the electrons did not reach self-consistency."], "on_the_method": {"known_error": "On compounds with a large volume per atom in our tests, it missed measured formation enthalpies by 0.06 eV per atom and volumes by 1.7% on average. Its competing phases and elements may have used any of our builds. Put on one zero, their energies agreed within 0.13 meV per atom in nine of ten, but about one magnetic run in fifty ended in another state."}}, "run_times": {"relaxation_and_ground_state": ["The learned potential PET-OMat, first guess at the structure, which DFT may not use (12 atoms): 8 s on 4 vCPUs (Intel Xeon).", "Our DFT code, r²SCAN+rVV10 single point (12 atoms, 3×3×3 k-mesh, spin-polarised): 31 s on 4 vCPUs (Intel Xeon).", "Our DFT code, r²SCAN+rVV10 single point (12 atoms, 100 k-points): 7 s on 16 vCPUs (AMD EPYC).", "Our DFT code, r²SCAN+rVV10 relaxation (12 atoms, 3×3×3 k-mesh, 5 steps): 12 s on 16 vCPUs (Intel Xeon).", "Our DFT code, r²SCAN+rVV10 single point with band energies, 2 runs (12 atoms, 3×3×3 k-mesh): 23 s (bands at 45 k-points) and 27 s (bands at 77 k-points) on 16 vCPUs (Intel Xeon).", "Our DFT code, r²SCAN+rVV10 single point with band energies (12 atoms, 3×3×3 k-mesh, bands at 17 k-points): 37 s on 4 vCPUs (Intel Xeon)."]}}